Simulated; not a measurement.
{"formula": "Co2MnGe", "space_group": "Fm-3m", "property": "relaxed structure and ground state", "method": {"name": "rev-vdW-DF2", "program": "VASP 6.6.1", "in_general": "The crystal is relaxed with density functional theory in VASP, a plane-wave PAW code, using rev-vdW-DF2, a nonlocal van der Waals functional, with spin. DFT starts from a learned potential's guess (PET-MAD or PET-OMat) where that lies near the starting structure, and from the starting structure too where the guess goes far. A few collinear magnetic orders are tried wherever a moment survives, and the relaxation keeps the starting symmetry unless such an order lowers it. All this is at 0 K, for perfectly ordered crystals, without zero-point energy, spin–orbit coupling or a Hubbard U. VASP gives the energies, forces and stresses, and our own optimiser moves the atoms and the cell, with the stress corrected for the finite cutoff.", "caveats": ["This functional's exchange is a GGA's, which makes a magnetic insulator's gap far too narrow, or closes it. In our test rev-vdW-DF2 gave NiCl₂ 1.0 eV, where HSE06 gave 4.2."]}, "notes": ["This functional's exchange is a GGA's, which makes a magnetic insulator's gap far too narrow, or closes it. In our test rev-vdW-DF2 gave NiCl₂ 1.0 eV, where HSE06 gave 4.2."], "structure": {"cell": {"a": 5.696}, "sites": [["Co", "8c", 0.25, 0.25, 0.25], ["Mn", "4a", 0, 0, 0], ["Ge", "4b", 0.5, 0.5, 0.5]], "relaxed_in": "rev-vdW-DF2", "starting_structure": "a calculated one from the Materials Project", "before_relaxation": {"space_group": "Fm-3m", "cell": {"a": 5.686}, "sites": [["Co", "8c", 0.25, 0.25, 0.25], ["Mn", "4a", 0, 0, 0], ["Ge", "4b", 0.5, 0.5, 0.5]]}}, "values": {"volume_Å3_per_atom": 11.55, "density_g_per_cm3": 8.82, "formation_energy_eV_per_atom": -0.232, "band_gap_eV": 0.0, "magnetic_order": "ferromagnetic", "net_spin_moment_μB_per_formula_unit": 5.0, "largest_atomic_spin_moment_μB": 2.95}, "notes_on_the_results": {"notes": ["Relaxed Co₂MnGe: space group Fm-3m, 4 atoms in the primitive cell, 11.55 Å³ per atom, 8.82 g/cm³", "Neighbours: Co has 4 Ge at 2.47 Å, 4 Mn at 2.47 Å and 6 Co at 2.85 Å. Mn has 8 Co at 2.47 Å and 6 Ge at 2.85 Å. Ge has 8 Co at 2.47 Å and 6 Mn at 2.85 Å.", "Formation energy: −0.232 eV per atom, from ferromagnetic hcp Co (space group P6_3/mmc), antiferromagnetic γ-Mn (space group I4/mmm, not its usual form) and Ge (space group Fd-3m).", "Magnetism: ferromagnetic, with a net moment of 5.00 μB per formula unit (μ₀M = 1.261 T). The moments within atomic spheres, whose radii are about 0.4 of each atom's shortest bond and so grow with it, are Co 1.02, Mn 2.95, Ge −0.03 μB.", "This is the lowest state found from nine collinear starts. On the structure relaxed from parallel spins, rougher runs with fewer k-points give the states these energies in meV per Co or Mn atom, by the share of Mn–Mn pairs that are opposed: parallel, 0; half at 4.03 Å and 2/3 at 5.70 Å, +104; half at 4.03 Å and all at 5.70 Å, +126; 2/3 at 4.03 Å and none at 5.70 Å, +129. With each relaxed and with the full k-points, the best other state of this shape lies 126 meV per Co or Mn atom higher. One opposed order ends in a cell of another shape, which differs from this one by a strain of up to 15%, and lies 78 meV per Co or Mn atom above this state. That isn't a coupling of the spins, and isn't counted as one. An order that turns over less often, as with two layers up and two down, or unevenly, as with one spin in four, lies closer to parallel spins, at +104 meV per Co or Mn atom in the rougher runs, but isn't counted as the best other state. The list leaves out further states, from +140 up.", "Band gap (rev-vdW-DF2): none, so it is a metal. The density of states at the Fermi level, averaged over about 0.1 eV, is 0.31 per eV per atom. Its spin polarisation is 99%, in favour of the majority spin. It is a half-metal: the minority spin has a gap of 0.49 eV, with the Fermi level 0.06 eV above the gap's lower edge."]}, "run_times": {"this_calculation": ["VASP, rev-vdW-DF2 single point, 12 runs: from 19 s (4 atoms, 8×8×8 k-mesh, light settings) to 4.8 min (8 atoms, 486 k-points, spin-polarised) on 16 vCPUs, summing to 26 min.", "VASP, rev-vdW-DF2 single point (16 atoms, 128 k-points, spin-polarised, light settings): 4.2 min on 32 vCPUs (AMD EPYC).", "The learned potential PET-OMat, finite-difference Hessian to precondition DFT's relaxation, 9 runs: from 11 s (4 atoms) to 13 s (8 atoms) on 4 vCPUs (AMD EPYC), summing to 1.8 min.", "VASP, rev-vdW-DF2 relaxation, 9 runs (spin-polarised): from 60 s (4 atoms, 432 k-points, 2 steps) to 19 min (8 atoms, 216 k-points, 9 steps) on 16 vCPUs, summing to 88 min.", "VASP, rev-vdW-DF2 single point with band energies (4 atoms, 13×13×13 k-mesh, bands at 107 k-points, spin-polarised): 2.8 min on 16 vCPUs (AMD EPYC).", "Together these used 34 vCPU-hours."]}}